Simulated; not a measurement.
{"formula": "Sr2CuZn3", "space_group": "Fmmm", "property": "plasma frequency and Fermi velocity", "method": {"name": "r²SCAN", "program": "The DFT code and BoltzTraP2 26.3.1", "known_error": "In our tests on 28 metals, its plasma frequencies missed the measured ones by 13% in the median and were mostly too high, most of all in the magnets Fe and FeSn, at 1.7 and 2.6 times the measured."}, "notes": ["BoltzTraP2 interpolated the bands from 2293 irreducible k-points. The sums over the Fermi surface are at 300 K, without spin–orbit coupling. The plasma frequency is Drude's, unscreened. All electrons are taken to have one mean free path λ, which isn't calculated. Correlations that make electrons heavier are left out."], "structure": {"cell": {"a": 8.771, "b": 8.799, "c": 15.239}, "sites": [["Sr", "8f", 0.25, 0.25, 0.25], ["Sr", "8g", 0.2471, 0, 0], ["Cu", "8i", 0, 0, 0.1668], ["Zn", "8i", 0, 0, 0.3305], ["Zn", "16m", 0, 0.2459, 0.0849]], "relaxed_in": "r²SCAN", "starting_structure": "a calculated one from the Alexandria database"}, "values": {"plasma_frequency_eV": 5.18, "rms_fermi_velocity_1e5_m_per_s": 6.24, "resistivity_times_mean_free_path_1e-16_ohm_m2": 12.6, "lowest_plasma_frequency_eV": 4.16, "highest_plasma_frequency_eV": 5.66, "resistivity_times_mean_free_path_along_best_axis_1e-16_ohm_m2": 11.0, "resistivity_times_mean_free_path_along_worst_axis_1e-16_ohm_m2": 17.6}, "ground_state": {"method": "r²SCAN", "program": "dft", "energy_above_hull_meV_per_atom": 22, "magnetic_order": "none"}, "notes_on_the_results": {"notes": ["The plasma frequency is 5.66 eV along c, 5.59 along b and 4.16 along a, with a root mean square of 5.18. On their own k-mesh, these sums have 0.65 states per eV and atom at the Fermi level.", "The resistivity times λ is 11.0 × 10⁻¹⁶ Ω m² along c, 11.1 along b and 17.6 along a, with a harmonic mean of 12.6."]}, "run_times": {"this_property": ["r²SCAN single point with band energies, 10 runs (12 atoms, 147 k-points): from 11 s (bands at 50 k-points) to 54 s (bands at 1,146 k-points) on 16 vCPUs (AMD EPYC), summing to 5.6 min.", "BoltzTraP2, band interpolation and Boltzmann transport, 5 runs (12 atoms, 8 bands): from 5 s (50 irreducible k-points) to 28 s (2,293 irreducible k-points) on 4 vCPUs (Intel Xeon), summing to 58 s.", "Together these used 94 vCPU-minutes."]}}